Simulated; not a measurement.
{"formula": "YBiO3", "space_group": "C2/m", "property": "effective masses", "method": {"name": "r²SCAN without spin–orbit coupling or phonons, as the bare bands' conductivity masses, averaged over each edge's carriers at 300 K", "program": "The DFT code and BoltzTraP2 26.3.1", "known_error": "Without spin–orbit coupling, masses in compounds of Tl, Pb, Bi, Po or At can be far off, and in our tests on two lead chalcogenides were about four times the measured ones or more."}, "notes": ["A carrier's mass is the harmonic mean over directions.", "The distance to the next band is the least at one k-point, among the states within 0.1 eV of the edge.", "Spin–orbit coupling on its heavy atoms can change the masses markedly.", "Coordinates of k are in the reciprocal axes of the conventional cell.", "The remaining notes are on the crystal's structure and ground state.", "With spin–orbit coupling a gap in r²SCAN is usually too narrow, so it needn't be nearer the real one than the gap without."], "caution": "The crystal's structure or ground state is in some doubt; see the notes after the results.", "values": {"electron_mass_mₑ": 0.77, "electron_masses_by_direction_mₑ": {"at 2° from c": 0.49, "along b": 0.81, "at 2° from the normal to the bc plane": 1.6}, "electron_density_of_states_mass_mₑ": 1.3, "effective_density_of_conduction_states_at_300_K_per_cm3": 3.7e+19, "conduction_bottom_at": "near k = (0.59, 0, 0.44)", "distance_to_the_next_conduction_band_eV": 0.17, "hole_mass_mₑ": 2.5, "hole_masses_by_direction_mₑ": {"at 3° from c": 1.9, "along b": 1.9, "at 3° from the normal to the bc plane": 8.6}, "hole_density_of_states_mass_mₑ": 4.5, "effective_density_of_valence_states_at_300_K_per_cm3": 2.4e+20, "valence_top_at": "near k = (0, 0.43, 0)", "distance_to_the_next_valence_band_eV": 0.29}, "structure": {"cell": {"a": 12.012, "b": 4.039, "c": 6.728, "beta": 97.13}, "sites": [["Y", "4i", 0.1298, 0, 0.4111], ["Bi", "4i", 0.3681, 0, 0.1423], ["O", "4i", 0.052, 0, 0.7092], ["O", "4i", 0.1894, 0, 0.1058], ["O", "4i", 0.3304, 0, 0.466]], "relaxed_in": "r²SCAN", "starting_structure": "a calculated one from the Alexandria database"}, "ground_state": {"method": "r²SCAN", "program": "dft", "energy_above_hull_meV_per_atom": 74, "magnetic_order": "none"}, "notes_on_the_results": {"notes": ["The remaining notes are on the crystal's structure and ground state.", "Another structure of this formula, one built by analogy in space group C2/c, lies 23 meV per atom below the crystal.", "Without spin–orbit coupling, a wide gap in r²SCAN of an oxide of Bi is typically within about 10% of the measured edge of absorption."]}, "run_times": {"this_property": ["r²SCAN single point with band energies, 2 runs (10 atoms, 60 k-points): 8 s (bands at 1 k-point) and 15 s (bands at 106 k-points) on 4 vCPUs (AMD EPYC).", "r²SCAN single point with band energies, 4 runs (10 atoms, 60 k-points): from 8 s (bands at 291 k-points) to 9 s (bands at 320 k-points) on 16 vCPUs (AMD EPYC), summing to 34 s.", "BoltzTraP2, band interpolation and Boltzmann transport (10 atoms, 4 bands, 615 irreducible k-points): 7 s on 4 vCPUs (AMD EPYC).", "Together these used 11 vCPU-minutes."]}}